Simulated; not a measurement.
{"formula": "La4O4BrCl3", "space_group": "P4mm", "property": "refractive index and optical absorption", "method": {"name": "r²SCAN by independent particles, moved to HSE06's gap, without excitons, local fields, phonons or spin–orbit coupling", "program": "dft", "known_error": "In our tests on 54 crystals with direct gaps over 1.2 eV, it missed the refractive index measured below the gap by 3% on average, while Abbe numbers were about a quarter too high, and absorption near the edge was often only half the measured."}, "notes": ["r²SCAN misplaces the f levels of La, so the transitions from or to them are unreliable.", "The remaining notes are on the crystal's structure and ground state.", "The gap in r²SCAN is typically 20 to 30% too narrow, by our tests."], "caution": "Some of these results are doubtful; see the notes after them.", "values": {"refractive_index_at_long_wavelengths": 1.98, "electronic_permittivity": 3.91, "refractive_index_at_589_nm": 2.01, "refractive_index_at_589_nm_by_polarisation": {"across c": 2.02, "along c": 1.99}, "birefringence_at_long_wavelengths": 0.034, "birefringence_at_589_nm": 0.035, "abbe_number": 42, "onset_of_direct_absorption_at_1_per_μm_eV": 6.27, "onset_above_band_gap_eV": 0.72, "onset_of_direct_absorption_at_10_per_μm_eV": 6.57, "direct_absorption_at_589_nm_per_μm": 0, "efficiency_of_an_ideal_solar_cell_0.5_μm_thick_by_direct_absorption_percent": 0.0}, "structure": {"cell": {"a": 4.124, "c": 14.239}, "sites": [["La", "1a", 0, 0, 0], ["La", "1a", 0, 0, 0.4871], ["La", "1b", 0.5, 0.5, 0.1696], ["La", "1b", 0.5, 0.5, 0.6571], ["O", "2c", 0.5, 0, 0.0855], ["O", "2c", 0.5, 0, 0.5727], ["Br", "1a", 0, 0, 0.7639], ["Cl", "1a", 0, 0, 0.2656], ["Cl", "1b", 0.5, 0.5, 0.3938], ["Cl", "1b", 0.5, 0.5, 0.9049]], "relaxed_in": "r²SCAN", "starting_structure": "a calculated one from the Materials Project"}, "ground_state": {"method": "r²SCAN", "program": "dft", "energy_above_hull_meV_per_atom": 3, "magnetic_order": "none"}, "notes_on_the_results": {"notes": ["Every transition is moved up by 1.09 eV, which makes the least direct gap 5.55 eV, as in HSE06. That is also its band gap.", "The transition across r²SCAN's least direct gap, at Γ, is weak: its Kane energy 2|p|²/m is 0.02 eV, as a mean over polarisations (0.03 across c and 0.00 along c). That is summed over the 2 transitions within about 0.03 eV of the lowest. The first transition at that point whose mean Kane energy is 1 eV or more lies 1.16 eV higher.", "Direct absorption that is under 1 per μm, but can still matter in a thick piece, begins at the least direct gap of 5.55 eV.", "Some polarisation reaches 1 per μm at 6.25 eV, and at 6.39 eV all of them do, a spread of 0.14 eV. By axis, it is first reached at 6.25 eV across c and 6.39 eV along c.", "Up to 13 eV, the mean ε₂, smoothed by 0.1 eV, has peaks of 6.0 at 8.5 eV and 7.2 at 10.0 eV.", "Spin–orbit coupling, which is left out, narrows the band gap by 0.08 eV, and may move the onsets by as much.", "The onsets share the error of HSE06's gap. In our tests on crystals other than halides to which it gave 4 to 6 eV, HSE06 missed 14 measured band gaps by 0.4 eV on average, nearly always too narrow, and 28 edges of absorption by as much, either way."]}, "run_times": {"this_property": ["HSE06 single point with band energies (12 atoms, 36 k-points, bands at 3 k-points): 21 s on 16 vCPUs (Intel Xeon).", "r²SCAN single point with independent-particle optics (12 atoms, 64 k-points, 16-point k-mesh for the optics, 143 bands, k·p interpolation between the k-points): 53 s on 4 vCPUs (Intel Xeon).", "r²SCAN single point with independent-particle optics (12 atoms, 64 k-points, 1 k-point for the optics, 73 empty bands): 26 s on 4 vCPUs (Intel Xeon).", "Together these used 11 vCPU-minutes."]}}